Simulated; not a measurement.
{"formula": "CaMnFeSi2", "space_group": "I-4m2", "property": "altermagnetism and spin splitting", "method": {"name": "r²SCAN", "program": "dft", "known_error": "Its classing of a given order agreed with a second analysis for all 137 antiferromagnets in our tests, so it is as sure as the calculated order and structure."}, "notes": ["The remaining notes are on the crystal's structure and ground state.", "r²SCAN puts the magnetic metals Cr, Fe and Co too low in energy beside many of their compounds, so one that has been made can seem unstable, most of all where that element is among its competing phases.", "r²SCAN can give a metal moments that are too large, or that the real one lacks, and can choose the wrong order."], "caution": "The crystal's structure or ground state is in some doubt; see the notes after the results.", "values": {"is_altermagnet": false, "largest_spin_moment_within_a_sphere_μB": 3.03}, "structure": {"cell": {"a": 3.95, "c": 10.498}, "sites": [["Ca", "2a", 0, 0, 0], ["Mn", "2c", 0, 0.5, 0.25], ["Fe", "2d", 0, 0.5, 0.75], ["Si", "4e", 0, 0, 0.3815]], "relaxed_in": "r²SCAN", "starting_structure": "a calculated one from the Alexandria database"}, "ground_state": {"method": "r²SCAN", "program": "dft", "energy_above_hull_meV_per_atom": 61, "magnetic_order": "antiferromagnetic"}, "notes_on_the_results": {"notes": ["In the calculated order, spins are opposed in half of the Fe–Mn pairs at 2.79 Å and in half of the Fe–Fe pairs at 3.95 Å. The real crystal's pattern can be another.", "It isn't an altermagnet, since a translation takes one spin's atoms to the other's, which makes the two spins' bands the same at every k-point. None of the orders that were searched is one.", "The remaining notes are on the crystal's structure and ground state.", "In its magnetic order, a distortion strains the crystal by up to 0.6% and shifts atoms by up to 0.03 Å, which is averaged out in the structure that is given."]}}